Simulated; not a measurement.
{"formula": "CsTi2Br7", "space_group": "P2_1/m", "property": "effective masses", "method": {"name": "r²SCAN+U+rVV10 without spin–orbit coupling or phonons, as the bare bands' conductivity masses, averaged over each edge's carriers at 300 K", "program": "The DFT code and BoltzTraP2 26.3.1"}, "notes": ["A carrier's mass is the harmonic mean over directions.", "The distance to the next band is the least at one k-point, among the states within 0.1 eV of the edge.", "The moments are held in their order, which a real crystal may have lost at 300 K. Another order, even of nearly the same energy, can halve or double a heavy mass.", "Values are capped at 50 mₑ. A heavier mass is only rough, and the interpolation's noise can make it far too light.", "These masses can depend strongly on the U, and with the same U two codes differed by a quarter in one of our tests. Real carriers in such a crystal may hop as small polarons, which are left out.", "Coordinates of k are in the reciprocal axes of the conventional cell.", "The remaining notes are on the crystal's structure and ground state.", "In our tests on five chlorides and bromides, the gap in r²SCAN with a U was up to 1.5 eV too narrow.", "r²SCAN+U+rVV10 can choose the wrong magnetic order, or give one to a crystal that really has none.", "A U can give moments to a compound with one d electron that really has none, as it does the metal SrVO₃, and VO₂, whose ions really pair."], "caution": "Some of these results are doubtful; see the notes after them.", "structure": {"cell": {"a": 6.634, "b": 12.314, "c": 7.57, "beta": 91.11}, "sites": [["Cs", "2e", 0.0693, 0.25, 0.3668], ["Ti", "4f", 0.4049, 0.1112, 0.8572], ["Br", "2e", 0.1002, 0.25, 0.8683], ["Br", "2e", 0.5585, 0.25, 0.0966], ["Br", "2e", 0.563, 0.25, 0.6322], ["Br", "4f", 0.2476, 0.0017, 0.6257], ["Br", "4f", 0.2615, 0.5012, 0.1171]], "relaxed_in": "r²SCAN+U+rVV10 (U = 1.4 eV on Ti)", "starting_structure": "a guess, made by putting other elements into another crystal's structure, and relaxing or resizing it with learned potentials"}, "values": {"electron_mass_mₑ": 15, "electron_masses_by_direction_mₑ": {"along c": 5.8, "along a": "over 50", "along b": "over 50"}, "electron_density_of_states_mass_mₑ": 11, "effective_density_of_conduction_states_at_300_K_per_cm3": 8.7e+20, "conduction_bottom_at": "zone-boundary point k = (0.5, 0.5, 0)", "distance_to_the_next_conduction_band_of_its_spin_eV": 0.09, "hole_mass_mₑ": "over 50", "hole_masses_by_direction_mₑ": {"along b": "over 50", "at 8° from a": "over 50", "at 8° from the normal to the ab plane": "over 50"}, "hole_density_of_states_mass_mₑ": 22, "effective_density_of_valence_states_at_300_K_per_cm3": 2.5e+21, "valence_top_at": "near k = (0.18, 0.5, −0.08)", "distance_to_the_next_valence_band_of_its_spin_eV": 0.0}, "ground_state": {"method": "r²SCAN+U+rVV10", "program": "dft", "energy_above_hull_meV_per_atom": 0, "magnetic_order": "antiferromagnetic"}, "notes_on_the_results": {"notes": ["Electrons, whose edge lies at the zone-boundary point k = (0.5, 0.5, 0): 5.78 mₑ along c, 66 along a and 180 along b, with a harmonic mean of 15.5. Their density-of-states mass, with all bands and valleys, is 10.6 mₑ. At the edge's own wavevector, the next band of its spin lies 0.16 eV higher. Among the states within 0.1 eV of the edge, that vertical distance falls to about 0.09 eV.", "Holes, whose edge lies at a point near k = (0.18, 0.5, −0.08): 53 mₑ along b, 91 at 8° from a and 400 at 8° from the normal to the ab plane, with a harmonic mean of 92. Their density-of-states mass, with all bands and valleys, is 21.7 mₑ. At the edge's own wavevector, the next band of its spin lies 0.03 eV lower. Among the states within 0.1 eV of the edge, that vertical distance falls to zero.", "HSE06 puts the conduction bottom at Γ, so the electrons' masses may differ from these.", "HSE06 puts the valence top at zone-boundary point k = (0.5, 0, −0.5), so the holes' masses may differ from these."], "on_the_method": {"known_error": "We have no test on magnets or on bands as narrow as its electrons' and holes', whose masses depend strongly on the functional and the U, and whose real carriers often hop as small polarons."}}, "run_times": {"this_property": ["r²SCAN+U+rVV10 single point with band energies, 5 runs (20 atoms, 64 k-points, spin-polarised): from 37 s (bands at 1 k-point) to 4.8 min (bands at 320 k-points) on 16 vCPUs, summing to 11 min.", "BoltzTraP2, band interpolation and Boltzmann transport (20 atoms, 12 bands, 95 irreducible k-points): 3 s on 4 vCPUs (AMD EPYC).", "Together these used 3.0 vCPU-hours."]}}